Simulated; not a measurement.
{"formula": "Ca10V6O25", "space_group": "P-6", "property": "second-order optical susceptibility", "method": {"name": "r²SCAN perturbation theory to third order, for the electrons at low frequency with the ions held", "program": "The DFT code, with our own scripts for the figures over directions", "known_error": "In our tests on 17 crystals with gaps over 1.5 eV in r²SCAN, a main entry was typically 15% from the one measured with infrared light and at worst 3 times it, in NaNO₂, and small entries were far rougher."}, "notes": ["The response has local fields but no excitons, and keeps r²SCAN's own gap, which is about 2.7 eV on its k-mesh, though a mesh can miss the band edges.", "d is half of χ⁽²⁾, in Voigt's notation with x along a and z along c. Symmetry, and Kleinman's at low frequency, gives the entries that aren't listed, and all change sign in the inverted crystal.", "A powder's d is Kurtz and Perry's root mean square over orientations, which ignores phase matching. The largest d is a size, without its sign.", "Miller's ratio is the powder's d over the cube of the mean linear susceptibility.", "The remaining notes are on the crystal's structure and ground state.", "In our tests on thirteen oxides of pentavalent V, the gap in r²SCAN was from 13% narrower than the measured one to 30% wider, and more often wider."], "caution": "The crystal's structure or ground state is in some doubt; see the notes after the results.", "structure": {"cell": {"a": 9.944, "c": 6.86}, "sites": [["Ca", "2g", 0, 0, 0.2448], ["Ca", "2h", "1/3", "2/3", 0.2512], ["Ca", "3j", 0.4591, 0.1013, 0], ["Ca", "3k", 0.3834, 0.3233, 0.5], ["V", "3j", 0.0862, 0.72, 0], ["V", "3k", 0.0264, 0.3044, 0.5], ["O", "1e", "2/3", "1/3", 0], ["O", "3j", 0.0241, 0.8504, 0], ["O", "3j", 0.19, 0.4749, 0], ["O", "3k", 0.076, 0.8802, 0.5], ["O", "3k", 0.1582, 0.4981, 0.5], ["O", "6l", 0.0215, 0.6002, 0.1979], ["O", "6l", 0.3436, 0.097, 0.3069]], "relaxed_in": "r²SCAN", "starting_structure": "a calculated one from the Materials Project"}, "values": {"powder_d_pm_per_V": 1.06, "largest_d_with_pump_and_harmonic_polarised_alike_pm_per_V": 1.54, "light_polarised_for_that_d": "at θ = 90° from z and φ = 10° from x", "d_pm_per_V": {"d11": -1.35, "d22": 0.75}, "refractive_indices_for_light_polarised": {"across c": 1.839, "along c": 1.823}, "miller_ratio_pm_per_V": 0.081}, "ground_state": {"method": "r²SCAN", "program": "dft", "energy_above_hull_meV_per_atom": 0, "magnetic_order": "none"}, "notes_on_the_results": {"notes": ["The remaining notes are on the crystal's structure and ground state.", "The crystal's relaxation began in space group P3 with 41 atoms in the primitive cell, and ended within 0.03 Å of the higher symmetry of space group P-6.", "Learned potentials relaxed some other structures of this formula and put them higher, and DFT didn't calculate them, so one may still be lower."]}, "run_times": {"this_property": ["r²SCAN DFPT Raman tensors and χ⁽²⁾ with their ground state (41 atoms, 36 k-points, further k-points of its own for the field's response): 1.8 min on 16 vCPUs (AMD EPYC)."]}}